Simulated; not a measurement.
{"formula": "Rb2GaB5O10·4H2O", "space_group": "C222_1", "property": "band gap", "method": {"name": "HSE06, without phonons or spin–orbit coupling, but for the values that name the coupling", "program": "dft"}, "structure": {"cell": {"a": 9.388, "b": 10.6, "c": 13.898}, "sites": [["Rb", "8c", 0.1487, 0.2364, 0.3444], ["Ga", "4a", 0.6292, 0, 0], ["H", "8c", 0.0653, 0.5009, 0.2162], ["H", "8c", 0.1185, 0.0177, 0.2062], ["H", "8c", 0.1607, 0.066, 0.1067], ["H", "8c", 0.1743, 0.4309, 0.4956], ["B", "4b", 0, 0.7973, 0.25], ["B", "8c", 0.0234, 0.2819, 0.5818], ["B", "8c", 0.1743, 0.1097, 0.6318], ["O", "4a", 0.2571, 0, 0], ["O", "4b", 0, 0.4458, 0.25], ["O", "8c", 0.0077, 0.3641, 0.9901], ["O", "8c", 0.0425, 0.2821, 0.8313], ["O", "8c", 0.1214, 0.121, 0.7232], ["O", "8c", 0.1149, 0.0934, 0.1658], ["O", "8c", 0.1302, 0.1942, 0.5611], ["O", "8c", 0.2311, 0.4827, 0.1112]], "relaxed_in": "r²SCAN", "starting_structure": "a calculated one from the Materials Project"}, "values": {"band_gap_eV": 6.88, "gap_type": "direct", "valence_top_at": "Γ", "conduction_bottom_at": "Γ", "least_direct_gap_eV": 6.88, "band_gap_with_spin_orbit_eV": 6.88}, "ground_state": {"method": "r²SCAN", "program": "dft", "energy_above_hull_meV_per_atom": 13, "band_gap_eV": 5.72, "magnetic_order": "none"}, "notes_on_the_results": {"notes": ["Spin–orbit coupling doesn't change the gap in r²SCAN on this structure, and so is taken not to change HSE06's."], "on_the_method": {"known_error": "In our tests on 19 crystals other than halides to which it gave over 6 eV, HSE06 missed the measured gap, mostly an edge of absorption, by 0.65 eV on average, and was usually too narrow."}}, "run_times": {"this_property": ["HSE06 single point with band energies (60 atoms, 8 k-points, bands at 3 k-points): 40 s on 16 vCPUs (AMD EPYC).", "r²SCAN+SOC single point with band energies (60 atoms, 16 k-points, with a search for the band edges over many further k-points): 2.8 min on 16 vCPUs (AMD EPYC).", "Together these used 56 vCPU-minutes.", "Of these, the runs added for a study of the band edges with spin–orbit coupling (methods run: r²SCAN+SOC) used 45 vCPU-minutes.", "A calculation may also rest on runs that weren't added for it."]}}